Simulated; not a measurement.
{"formula": "Sc2Rh5Sb", "space_group": "Pbam", "property": "electric field gradients and quadrupole couplings", "method": {"name": "r²SCAN", "program": "dft", "known_error": "In our tests on 74 crystals, 83 quadrupole couplings of various elements lay typically 10% from the measured ones, and within 25% four times in five, though small ones can be far off."}, "notes": ["The gradients are for atoms at rest. Vzz is the tensor's principal value of largest size. A coupling is the size of eQVzz/h, for the isotope's tabulated quadrupole moment Q (Stone, IAEA, INDC(NDS)-0833, 2021). A site's number counts its element's sites in the structure's order.", "Spin–orbit coupling is left out, which can move the gradients at and beside Sb. In our tests it moved some heavy elements' by next to nothing, and Bi's in Bi₂Se₃ by over half."], "caution": "Some of these results are doubtful; see the notes after them.", "values": {"sites": {"Sc": {"Vzz_1e21_V_per_m2": -0.97, "asymmetry": 0.31, "isotope": "45Sc", "quadrupole_coupling_size_MHz": 5.14, "highest_NQR_line_MHz": 1.09}, "Rh1": {"Vzz_1e21_V_per_m2": 3.5, "asymmetry": 0.98}, "Rh2": {"Vzz_1e21_V_per_m2": -3.91, "asymmetry": 0.84}, "Rh3": {"Vzz_1e21_V_per_m2": -3.82, "asymmetry": 0.12}, "Sb": {"Vzz_1e21_V_per_m2": -6.43, "asymmetry": 0.85, "Vzz_axis": "along c", "isotope": "121Sb", "quadrupole_coupling_size_MHz": 84.5, "highest_NQR_line_MHz": 22.9}}}, "structure": {"cell": {"a": 5.52, "b": 10.921, "c": 4.126}, "sites": [["Sc", "4g", 0.1815, 0.1413, 0], ["Rh", "2b", 0, 0, 0.5], ["Rh", "4g", 0.199, 0.3864, 0], ["Rh", "4h", 0.0598, 0.7481, 0.5], ["Sb", "2d", 0, 0.5, 0.5]], "relaxed_in": "r²SCAN", "starting_structure": "a calculated one from the Alexandria database"}, "ground_state": {"method": "r²SCAN", "program": "dft", "energy_above_hull_meV_per_atom": 0, "magnetic_order": "none"}, "notes_on_the_results": {"notes": ["By Löwdin's projections, Sb's p orbital along the axis of Vzz holds 1.17 electrons, and the two across it 1.13 each on average. These counts move charge from anions to cations, so they compare only between sites with like neighbours, and to about 0.03 electron. In our tests an imbalance of under 0.2 electron followed the gradient poorly.", "At Sc, Rh1, Rh2 and Rh3, a coarser mesh of k-points may change the gradient by up to a quarter, or by 0.04 × 10²¹ V/m² where it is small.", "Where the asymmetry is near 1, Vzz's sign and axis say little."]}, "run_times": {"this_property": ["r²SCAN single point with electric field gradients, 2 runs (16 atoms): 15 s (378 k-points) and 39 s (704 k-points) on 16 vCPUs.", "r²SCAN single point (16 atoms, 378 k-points): 23 s on 16 vCPUs (AMD EPYC).", "Together these used 21 vCPU-minutes."]}}